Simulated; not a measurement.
{"title": "AsH₃(g) → AsH₂* + H*, at two bonded surface atoms (bare Ga and bare P) on GaAs(110)", "sort": "dissociative adsorption", "process": "epitaxy on GaAs from the vapour, or its doping, pretreatment or contamination", "equation": "AsH₃(g) → AsH₂* + H*", "surface": "GaAs(110): unreconstructed, and the face of cleavage rather than the usual one of growth. It is clean. The site is two bonded surface atoms (Ga and P), which are bare. In the equation, * marks a group on the surface.", "molecules": ["arsine"], "series": [{"series": "dissociative adsorption, as the site's atoms change (reaction: AsH₃(g) → AsH₂* + H*; crystal: GaAs; face: (110); cover of the other sites: none; site: two bonded surface atoms)", "what_changes": "the site's atoms", "here": "at two bonded surface atoms (bare Ga and bare P)"}, {"series": "dissociative adsorption, as the reaction changes (crystal: GaAs; face: (110); cover of the other sites: none; at two bonded surface atoms (bare Ga and bare P))", "what_changes": "the reaction", "here": "AsH₃(g) → AsH₂* + H*"}], "method": {"slab": "The slab has 5 atomic layers, and was built at the bulk's r²SCAN+rVV10 lattice constants. Its lowest layer is held, as is the underside's ending of H. The top's reconstruction and cover were chosen, and weren't tested against others. For this record DFT relaxed all but the 24 held atoms of the slab's 72 (Ga₃₀As₂₉PH₁₂), in a periodic cell of 11.98 by 11.30 Å at 90° (1.35 nm²) that is 25 Å high.", "dft": "Plane-wave PAW DFT in our DFT code, with a cutoff of 510 eV (around which the plane waves fade out), a 2×2 mesh of k-points shifted from Γ by 0.5 and 0.5 of a step, Gaussian smearing of 0.02 eV and a dipole correction. Each gas is one molecule in a box, at the same cutoff. Structures were converged on r²SCAN+rVV10's own forces, to 0.03 eV/Å unless a doubt says otherwise, by our optimiser, in which a learned potential only chooses the next point. Each energy is then a single point with a search for lower electronic states, magnetic ones included. The values in HSE06-D3(BJ), rev-vdW-DF2, RPBE and ωB97M-V are such single points on r²SCAN+rVV10's structures, and not those methods' own minima or saddles. RPBE has no dispersion term, so can put a state that dispersion binds, as it does a large adsorbed molecule, far too high. The values on a finer k-mesh are single points on the same structures. VASP 6.6.1 repeated r²SCAN+rVV10's single points, with its own PAW datasets and a cutoff of 600 eV.", "search": "Paths were searched with the potential PET-MAD (PET-MAD-S 1.6, learned from r²SCAN without spin), with D3(BJ) added. From 2 choices of reacting atoms it relaxed 103 poses with the bonds half made, tried to climb from 21 of them to saddles, and drove the bonds from 10 other starts, and found 14 paths, repeats included. The choices were of these sorts: AsH₂ goes to the Ga atom and H to the P atom; AsH₂ goes to the P atom and H to the Ga atom. 6 of the lowest paths were then tried in DFT. The record gives one that runs downhill from the gas if there is one, and otherwise the lowest, preferring those without side reactions. Each saddle has a negative curvature in DFT, and was followed down on both sides. A lower path, or another reaction altogether, may exist. Any barrier between the gas and the path's start wasn't searched for in DFT.", "zero_point_terms": "They are harmonic, from the vibrations of 10 atoms at and around the reacting bonds, with all the others held. Each is for r²SCAN+rVV10's own states, and needn't suit a method whose value is between others.", "warnings": "The optimiser's points go through the program's interface for dynamics, which can warn of a trajectory's energy whenever the search jumps to an unrelated structure. A real change of electronic state at a given structure shows against its single point, and is then listed as a doubt."}, "known_errors": ["This sort of step missed our check against measurements. Against 3 measured activation energies of hydrides' and HCl's sticking on Si(001) and Ge(001), with zero-point terms added and the lowest of our mechanisms for each, r²SCAN+rVV10 was off by 0.33 eV on average (98% of their mean size), and too low in each. On the same structures the error was 0.26 eV (77%) in HSE06-D3(BJ), 0.21 eV (62%) in rev-vdW-DF2, 0.19 eV (57%) in RPBE. An apparent activation energy of sticking is only a rough measure of the saddle's energy from the gas.", "In 94 random steps of this kind, a second search with two to four times the tries found a path more than 0.1 eV lower, or one with no barrier, in 6, where barriers averaged 1.0 eV. Six slower ones hadn't ended, and neither search can find a mechanism that wasn't among its routes.", "On our structures, mostly of non-metals, VASP's single points repeated 133 of r²SCAN+rVV10's barriers to 0.008 eV on average (1% of their mean size), and 159 reaction energies to 0.012 eV (1%). A finer k-mesh moved such values by under 0.01 eV on average (under 1%), and by 0.17 eV at most.", "Energies are electronic ones, extrapolated to no smearing, with no zero-point, thermal or entropy terms and no spin–orbit coupling. They hold for this slab and coverage, and the slab's size wasn't varied for this case."], "reacting_bonds": {"site_and_mechanism": "AsH₂ goes to the Ga atom and H to the P atom", "bonds_to_form": ["As73–Ga5", "H74–P2"], "bonds_to_break": ["As73–H74"]}, "outcome": "Two saddles were found on the path.", "values": [{"quantity": "barrier"}, {"quantity": "saddle's energy from the gas", "definition": "The energy of saddle 2 less that of the reactants apart. It's negative where the saddle lies below the gas's level.", "eV": {"r²SCAN+rVV10": 0.23, "HSE06-D3(BJ)": 0.07, "rev-vdW-DF2": 0.23, "RPBE": 0.81, "ωB97M-V": 0.35, "r²SCAN+rVV10 on a finer k-mesh": 0.22, "r²SCAN+rVV10 in VASP": 0.19}, "agreement": "The slab's 4 methods with dispersion agree on the sign, and span 0.28 eV, or 122% of r²SCAN+rVV10's value. RPBE, without dispersion, has the same sign as r²SCAN+rVV10.", "zero_point_term_to_add_eV": {"r²SCAN+rVV10": 0.06}}, {"quantity": "reverse barrier"}, {"quantity": "adsorption energy", "definition": "The energy of the path's start less that of the reactants apart. It's negative where the gas binds, before it reacts. Only places near the reacting sites were searched.", "eV": {"r²SCAN+rVV10": -0.67, "HSE06-D3(BJ)": -0.85, "rev-vdW-DF2": -0.51, "RPBE": -0.05, "ωB97M-V": -0.68, "r²SCAN+rVV10 on a finer k-mesh": -0.68, "r²SCAN+rVV10 in VASP": -0.68}, "agreement": "The slab's 4 methods with dispersion agree on the sign, and span 0.34 eV, or 51% of r²SCAN+rVV10's value. RPBE, without dispersion, has the same sign as r²SCAN+rVV10.", "zero_point_term_to_add_eV": {"r²SCAN+rVV10": 0.06}}, {"quantity": "reaction energy", "definition": "The energy of the path's end less that of the reactants apart. It's negative where the step releases energy. The product is the minimum in which this path ends, and may not be the lowest.", "eV": {"r²SCAN+rVV10": 0.21, "HSE06-D3(BJ)": 0.09, "rev-vdW-DF2": 0.23, "RPBE": 0.8, "ωB97M-V": 0.32, "r²SCAN+rVV10 on a finer k-mesh": 0.2, "r²SCAN+rVV10 in VASP": 0.17}, "agreement": "The slab's 4 methods with dispersion agree on the sign, and span 0.23 eV, or 110% of r²SCAN+rVV10's value. RPBE, without dispersion, has the same sign as r²SCAN+rVV10.", "zero_point_term_to_add_eV": {"r²SCAN+rVV10": 0.06}}, {"quantity": "reaction energy to the lowest product found", "definition": "The same equation's energy, to the lowest product of a separate search over sites and conformers, which a learned potential proposed and DFT relaxed. No path to that product was calculated. This case's series take this value. Its route or site, before it relaxed: AsH₂ goes to the Ga atom and H to the P atom. In it P2 is bonded to H74, Ga4, Ga14 and Ga5; Ga5 is bonded to As73, P2, As17 and As3; As73 is bonded to H76, H75 and Ga5; H74 is bonded to P2.", "eV": {"r²SCAN+rVV10": -1.11, "HSE06-D3(BJ)": -1.29, "rev-vdW-DF2": -0.97, "RPBE": -0.51, "ωB97M-V": -1.12, "r²SCAN+rVV10 on a finer k-mesh": -1.11, "r²SCAN+rVV10 in VASP": -1.14}, "agreement": "The slab's 4 methods with dispersion agree on the sign, and span 0.32 eV, or 29% of r²SCAN+rVV10's value. RPBE, without dispersion, has the same sign as r²SCAN+rVV10."}], "states": {"about": "All of these are r²SCAN+rVV10's, unless a key names another method. An atom's number is its place in the cell, and a bonded neighbour is any atom within about 1.3 times the sum of the covalent radii, which at a saddle can be a mere contact. Energies count from the surface before the step, with any arriving gas far away. An imaginary wavenumber is from DFT's curvature along a direction that the optimiser's model gave, so its size is a lower limit. Stiff vibrations are the harmonic ones above 1300 cm⁻¹, of the atoms around the reacting bonds alone. A slab's gap and edges are those of the whole thin slab at its k-points, surface states and underside included, so they aren't the material's own. Those points omit Γ, so they can overstate even the slab's gap, and serve only to compare states. Where a molecule has no bound empty level, its LUMO is a state of its box. The dipole is the whole cell's, and is positive where its positive end is on top.", "in_order": [{"state": "the surface before the step", "is": "a minimum", "bonded_neighbours_Å": {"P2": "Ga5 2.33, Ga4 2.33, Ga14 2.37", "Ga5": "P2 2.33, As17 2.41, As3 2.43"}, "bader_charges_e": {"P2": -0.81, "Ga5": 0.73}, "gap_eV": {"r²SCAN+rVV10": 1.72, "HSE06-D3(BJ)": 2.1}, "band_edges_from_the_vacuum_eV": {"r²SCAN+rVV10": {"highest_filled": -5.49, "lowest_empty": -3.77}, "HSE06-D3(BJ)": {"highest_filled": -5.66, "lowest_empty": -3.56}}, "dipole_e_Å": -0.13}, {"state": "the arriving gas", "is": "a molecule of AsH₃", "lengths_Å": {"As73–H74": 1.52}, "stiff_vibrations_per_cm": [2189, 2204, 2204], "bonded_neighbours_Å": {"As73": "H76 1.52, H75 1.52, H74 1.52", "H74": "As73 1.52"}, "bader_charges_e": {"As73": 0.75, "H74": -0.25}, "homo_lumo_gap_eV": {"r²SCAN+rVV10": 6.79, "HSE06-D3(BJ)": 6.85}}, {"state": "the path's start", "is": "a minimum", "energy_eV": -0.67, "lengths_Å": {"As73–Ga5": 4.77, "H74–P2": 3.04, "As73–H74": 1.5}, "stiff_vibrations_per_cm": [2224, 2249, 2269], "bonded_neighbours_Å": {"P2": "Ga5 2.33, Ga4 2.33, Ga14 2.38", "Ga5": "P2 2.33, As17 2.40, As3 2.43", "As73": "H75 1.50, H74 1.50, H76 1.51, Ga11 2.62", "H74": "As73 1.50"}, "bader_charges_e": {"P2": -0.84, "Ga5": 0.73, "As73": 0.73, "H74": -0.18, "sum over the atoms from the gas": 0.13}, "gap_eV": {"r²SCAN+rVV10": 1.75, "HSE06-D3(BJ)": 2.14}, "dipole_e_Å": 0.25, "other_bonds_since_the_reactants": "Ga11–As73 formed"}, {"state": "saddle 1", "is": "a saddle", "energy_eV": -0.39, "lengths_Å": {"As73–Ga5": 4.39, "H74–P2": 1.73, "As73–H74": 1.83}, "angles_deg": {"H74–As73–Ga5": 38, "As73–H74–P2": 160}, "imaginary_wavenumber_per_cm": 705, "stiff_vibrations_per_cm": [2205, 2235], "bonded_neighbours_Å": {"P2": "H74 1.73, Ga5 2.34, Ga4 2.36, Ga14 2.40", "Ga5": "P2 2.34, As17 2.39, As3 2.40", "As73": "H75 1.50, H76 1.51, H74 1.83, Ga11 2.50", "H74": "P2 1.73, As73 1.83"}, "bader_charges_e": {"P2": -0.76, "Ga5": 0.74, "As73": 0.33, "H74": 0.05, "sum over the atoms from the gas": -0.06}, "gap_eV": {"r²SCAN+rVV10": 1.69, "HSE06-D3(BJ)": 2.08}, "dipole_e_Å": 0.06, "other_bonds_since_the_reactants": "Ga11–As73 formed"}, {"state": "intermediate 1", "is": "a minimum", "energy_eV": -0.8, "lengths_Å": {"As73–Ga5": 4.69, "H74–P2": 1.42, "As73–H74": 2.97}, "stiff_vibrations_per_cm": [2163, 2186, 2380], "bonded_neighbours_Å": {"P2": "H74 1.42, Ga4 2.38, Ga5 2.38, Ga14 2.42", "Ga5": "As17 2.38, As3 2.38, P2 2.38", "As73": "H75 1.52, H76 1.52, Ga11 2.45", "H74": "P2 1.42"}, "bader_charges_e": {"P2": -0.14, "Ga5": 0.74, "As73": 0.22, "H74": -0.46, "sum over the atoms from the gas": -0.73}, "gap_eV": {"r²SCAN+rVV10": 1.65, "HSE06-D3(BJ)": 2.06}, "dipole_e_Å": -0.18, "other_bonds_since_the_reactants": "Ga11–As73 formed"}, {"state": "saddle 2", "is": "a saddle", "energy_eV": 0.23, "lengths_Å": {"As73–Ga5": 2.7, "H74–P2": 1.42, "As73–H74": 2.94}, "angles_deg": {"H74–As73–Ga5": 63, "As73–H74–P2": 103}, "imaginary_wavenumber_per_cm": 53, "stiff_vibrations_per_cm": [2179, 2223, 2395], "bonded_neighbours_Å": {"P2": "H74 1.42, Ga5 2.33, Ga4 2.38, Ga14 2.44", "Ga5": "P2 2.33, As3 2.36, As73 2.70", "As73": "H75 1.51, H76 1.51, Ga11 2.55, Ga5 2.70", "H74": "P2 1.42"}, "bader_charges_e": {"P2": -0.09, "Ga5": 0.75, "As73": 0.17, "H74": -0.49, "sum over the atoms from the gas": -0.76}, "gap_eV": {"r²SCAN+rVV10": 1.48, "HSE06-D3(BJ)": 1.88}, "dipole_e_Å": 0.16, "other_bonds_since_the_reactants": "Ga11–As73 formed, and Ga5–As17 parted"}, {"state": "the path's end", "is": "a minimum", "energy_eV": 0.21, "lengths_Å": {"As73–Ga5": 2.54, "H74–P2": 1.42, "As73–H74": 3.06}, "stiff_vibrations_per_cm": [2199, 2237, 2381], "bonded_neighbours_Å": {"P2": "H74 1.42, Ga5 2.34, Ga4 2.40, Ga14 2.44", "Ga5": "P2 2.34, As3 2.35, As73 2.54", "As73": "H75 1.50, H76 1.51, Ga5 2.54, Ga11 2.58", "H74": "P2 1.42"}, "bader_charges_e": {"P2": -0.1, "Ga5": 0.75, "As73": 0.19, "H74": -0.5, "sum over the atoms from the gas": -0.74}, "gap_eV": {"r²SCAN+rVV10": 1.46, "HSE06-D3(BJ)": 1.86}, "dipole_e_Å": 0.24, "other_bonds_since_the_reactants": "Ga11–As73 formed, and Ga5–As17 parted"}]}, "structures": {"about": "Positions in Å of the reacting groups and the atoms that hold them, with the vacuum along +z. The slab is periodic in its plane, so two bonded atoms may be printed a cell apart. The minima and saddles are r²SCAN+rVV10's.", "the path's start": "P2 3.99 1.20 15.34; As3 7.96 1.16 15.46; Ga4 2.02 2.33 14.79; Ga5 5.94 2.34 14.78; Ga11 6.01 -3.17 15.01; Ga14 4.01 -0.06 13.33; As17 5.98 4.19 13.25; As73 6.12 -1.76 17.22; H74 5.38 -0.47 17.46; H75 7.46 -1.38 17.79; H76 5.60 -2.54 18.39", "saddle 1": "P2 4.02 1.29 15.21; As3 7.99 1.15 15.47; Ga4 1.95 2.35 14.79; Ga5 6.04 2.38 14.77; Ga11 5.97 -3.09 15.18; Ga14 4.03 -0.09 13.25; As17 5.99 4.21 13.23; As73 5.46 -1.39 16.94; H74 4.54 0.05 16.29; H75 6.63 -0.94 17.78; H76 4.68 -2.08 18.03", "the path's end": "P2 3.80 1.27 15.11; As3 8.39 0.87 15.55; Ga4 1.80 2.52 14.69; Ga5 6.05 1.10 15.72; Ga11 5.97 -3.09 15.13; Ga14 4.00 -0.14 13.12; As17 5.98 3.95 13.57; As73 5.83 -1.17 16.85; H74 3.28 0.28 15.98; H75 6.81 -1.23 17.98; H76 4.56 -1.24 17.67"}, "notes_on_the_results": {"doubts": ["The barrier counts from intermediate 1, in which a bond has already changed, and which lies 0.12 eV below the whole adsorbed gas."]}, "run_times": ["relaxations with the learned potential PET-MAD and D3(BJ) (72 atoms): 61 s on 8 vCPUs (AMD EPYC).", "search for the step's paths with the learned potential PET-MAD and D3(BJ) (76 atoms): 1,817 s on 16 vCPUs (AMD EPYC).", "r²SCAN+rVV10 relaxation in our DFT code, with the learned potential PET-MAD choosing the steps, 7 runs (72 to 76 atoms): 50 to 191 s each on 16 vCPUs (AMD EPYC, Intel Xeon).", "r²SCAN+rVV10 single point in our DFT code, with a search for lower electronic states, 12 runs (72 to 76 atoms): 106 to 273 s each on 16 vCPUs (AMD EPYC, AMD EPYC 9755, Intel Xeon).", "r²SCAN+rVV10 relaxation of a molecule in our DFT code, with the learned potential PET-MAD choosing the steps (4 atoms): 14 s on 8 vCPUs (AMD EPYC).", "r²SCAN+rVV10 single point of a molecule in our DFT code, with a search for lower electronic states, 2 runs (4 atoms): 15 s each on 8 vCPUs (AMD EPYC).", "r²SCAN+rVV10 search for saddles and their ends in our DFT code, with the learned potential PET-MAD choosing the steps (76 atoms): 1,645 s on 16 vCPUs (AMD EPYC).", "rev-vdW-DF2 single point of a molecule in our DFT code, with a search for lower electronic states (4 atoms): 11 s on 8 vCPUs (AMD EPYC).", "RPBE single point of a molecule in our DFT code, with a search for lower electronic states (4 atoms): 7 s on 8 vCPUs (AMD EPYC).", "HSE06-D3(BJ) single point of a molecule in our DFT code, with a search for lower electronic states (4 atoms): 12 s on 8 vCPUs (AMD EPYC).", "ωB97M-V single point of a molecule in our DFT code, with a search for lower electronic states (4 atoms): 36 s on 8 vCPUs (AMD EPYC).", "rev-vdW-DF2 single point in our DFT code, with a search for lower electronic states, 2 runs (72 to 76 atoms): 73 to 189 s each on 16 vCPUs (AMD EPYC, Intel Xeon).", "RPBE single point in our DFT code, with a search for lower electronic states, 2 runs (72 to 76 atoms): 93 to 115 s each on 16 vCPUs (Intel Xeon).", "HSE06-D3(BJ) single point in our DFT code, with a search for lower electronic states (72 atoms): 565 s on 16 vCPUs (AMD EPYC).", "ωB97M-V single point in our DFT code, with a search for lower electronic states, 2 runs (72 to 76 atoms): 60 to 66 s each on one H100.", "r²SCAN+rVV10 single point in our DFT code, with a search for lower electronic states, 2 runs (72 to 76 atoms): 168 to 417 s each on 32 vCPUs (AMD EPYC).", "rev-vdW-DF2 single points on 5 structures in our DFT code, with a search for lower electronic states (76 atoms): 363 s on 16 vCPUs (AMD EPYC).", "RPBE single points on 5 structures in our DFT code, with a search for lower electronic states (76 atoms): 468 s on 16 vCPUs (AMD EPYC).", "HSE06-D3(BJ) single points on 5 structures in our DFT code, with a search for lower electronic states (76 atoms): 4,403 s on 16 vCPUs (Intel Xeon).", "ωB97M-V single points on 5 structures in our DFT code, with a search for lower electronic states (76 atoms): 34,995 s on 16 vCPUs (Intel Xeon).", "r²SCAN+rVV10 single points on 5 structures in our DFT code, with a search for lower electronic states (76 atoms): 877 s on 32 vCPUs (AMD EPYC).", "r²SCAN+rVV10 force constants by finite differences in our DFT code, 6 runs (72 to 76 atoms): 875 to 2,810 s each on 16 vCPUs (AMD EPYC, Intel Xeon).", "r²SCAN+rVV10 force constants by finite differences in our DFT code (4 atoms): 38 s on 8 vCPUs (AMD EPYC).", "search for the lowest product with the learned potential PET-MAD and D3(BJ) (76 atoms): 251 s on 16 vCPUs (AMD EPYC).", "HSE06-D3(BJ) single point in our DFT code, with a search for lower electronic states (76 atoms): 21 s on one H100."]}